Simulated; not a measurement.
{"formula": "Ca3Y5", "space_group": "P4/mmm", "property": "altermagnetism and spin splitting", "method": {"name": "r²SCAN", "program": "dft", "known_error": "Its classing of a given order agreed with a second analysis for all 137 antiferromagnets in our tests, so it is as sure as the calculated order and structure."}, "notes": ["The remaining notes are on the crystal's structure and ground state.", "r²SCAN can give a metal moments that are too large, or that the real one lacks, and can choose the wrong order."], "structure": {"cell": {"a": 3.726, "c": 21.231}, "sites": [["Ca", "1a", 0, 0, 0], ["Ca", "2h", 0.5, 0.5, 0.1431], ["Y", "1b", 0, 0, 0.5], ["Y", "2g", 0, 0, 0.2773], ["Y", "2h", 0.5, 0.5, 0.388]], "relaxed_in": "r²SCAN", "starting_structure": "a calculated one from the Alexandria database"}, "values": {"is_altermagnet": false, "largest_spin_moment_within_a_sphere_μB": 0.55}, "ground_state": {"method": "r²SCAN", "program": "dft", "energy_above_hull_meV_per_atom": 44, "magnetic_order": "antiferromagnetic"}, "notes_on_the_results": {"notes": ["In the calculated order, spins are parallel out to 8.33 Å, and opposed in all of the Y2–Y2 pairs at 9.46 Å and in all at 10.16 Å. An element's sites are numbered as they come in the structure. The real crystal's pattern can be another.", "It isn't an altermagnet, since an inversion takes one spin's atoms to the other's, which makes the two spins' bands the same at every k-point. None of the orders that were searched is one."]}}